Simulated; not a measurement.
{"formula": "CuFe2(AsO4)2(OH)2", "space_group": "P-1", "property": "Bader charges", "method": {"name": "r²SCAN+U (U = 3 eV on Cu and 2.5 eV on Fe), with Bader's analysis of the density", "program": "our DFT code", "known_error": "In our tests on over 100 crystals, our DFT code's and VASP's mean charges of an element differed by 0.01 e in the median, and by about 0.3 e at most, in perchlorates, where our DFT code's match a calculation with all the electrons."}, "notes": ["A Bader charge is not an oxidation state: in a salt it's usually smaller, and in an alloy it also counts how the atoms share the space.", "Our own script averages the atoms' charges, and gives any maximum of the density on a bond between two like atoms of a non-metal or metalloid to those atoms.", "The remaining notes are on the crystal's structure and ground state.", "In our tests on ten oxides and oxychlorides of divalent Cu, the gap in r²SCAN with a U missed measured ones by 0.4 eV on average, and was from 1.0 too narrow to 0.4 too wide.", "r²SCAN+U can choose the wrong magnetic order, or give one to a crystal that really has none.", "Where Cu is beyond divalent, the gap and the moments can be false: r²SCAN with a U gave both to LaCuO₃, whose films are paramagnetic metals (Wang et al., arXiv:2504.07369, 2025)."], "caution": "The crystal's structure or ground state is in some doubt; see the notes after the results.", "structure": {"cell": {"a": 5.134, "b": 5.291, "c": 7.56, "alpha": 102.61, "beta": 104.19, "gamma": 102.41}, "sites": [["Cu", "1a", 0, 0, 0], ["Fe", "2i", 0.2261, 0.5926, 0.224], ["H", "2i", 0.267, 0.3398, 0.8747], ["As", "2i", 0.3182, 0.7925, 0.6908], ["O", "2i", 0.0315, 0.7607, 0.7713], ["O", "2i", 0.123, 0.3343, 0.9382], ["O", "2i", 0.2088, 0.7897, 0.4629], ["O", "2i", 0.4396, 0.5264, 0.7138], ["O", "2i", 0.4429, 0.9143, 0.1709]], "relaxed_in": "r²SCAN+U (U = 3 eV on Cu and 2.5 eV on Fe)", "starting_structure": "a measured one from the Crystallography Open Database"}, "values": {"mean_charges_e": {"Cu": 1.29, "Fe": 2.02, "H": 0.63, "As": 2.87, "O": -1.23}, "mean_basin_volumes_Å3": {"Cu": 9.5, "Fe": 7.7, "H": 1.7, "As": 7.7, "O": 14.3}}, "ground_state": {"method": "r²SCAN+U", "program": "our DFT code", "energy_above_hull_meV_per_atom": 0, "magnetic_order": "antiferromagnetic"}, "notes_on_the_results": {"notes": ["The remaining notes are on the crystal's structure and ground state.", "Learned potentials relaxed some other structures of this formula and put them higher, and DFT didn't calculate them, so one may still be lower."]}, "run_times": {"this_property": ["Our DFT code, r²SCAN+U single point with Bader charges (34 atoms, 120 k-points, spin-polarised): 68 s on 16 vCPUs (AMD EPYC)."]}}